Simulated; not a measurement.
{"title": "On bare bixbyite Sc₂O₃(111), one Sc atom takes 1 hfac", "sort": "removal by an acid", "process": "A model of a step in thermal atomic layer etching. Materials and reagents are varied systematically, so this pair needn't be a known or workable etch.", "surface": "bare bixbyite Sc₂O₃(111). The reacting atom is one of the top Sc atoms, chosen for its low coordination. It starts with 5 O as neighbours.", "notation": "Each energy is that of its equation's right side less the left, so it's negative where energy is released. What isn't in square brackets is a gas. hfac is hexafluoroacetylacetonate.", "series": [{"series": "On oxides, a metal atom takes 1 hfac", "what_changes": "the surface", "here": "bare bixbyite Sc₂O₃(111)"}, {"series": "On the (111) face of a bixbyite oxide, a metal atom takes 1 hfac", "what_changes": "the compound", "here": "Sc₂O₃"}, {"series": "On bare bixbyite Sc₂O₃(111), one Sc atom takes 1 of an anionic ligand", "what_changes": "the ligand", "here": "hfac"}, {"series": "On bare bixbyite Sc₂O₃(111), one Sc atom takes one hfac after another", "what_changes": "their number", "here": 1}], "method": {"slab": "The slab was cut from the crystal, at r²SCAN+rVV10's lattice, as a stoichiometric and nonpolar one whose ending the learned potential PET-MAD chose. Both its sides were relaxed in r²SCAN+rVV10 before its lowest atoms were held. For this record DFT relaxed all but the 34 held atoms of the slab's 120 (Sc₄₈O₇₂), in a periodic cell of 13.88 by 13.88 Å at 60° (1.67 nm²) that is 27.5 Å high.", "dft": "Plane-wave PAW DFT in our DFT code, with a cutoff of 570 eV (around which the plane waves fade out), the Γ point alone, Gaussian smearing of 0.02 eV and a dipole correction. Each gas is one molecule in a box, at the same cutoff. Structures were converged on r²SCAN+rVV10's own forces, to 0.03 eV/Å unless a doubt says otherwise, by our optimiser, in which a learned potential only chooses the next point. Each energy is then a single point with a search for lower electronic states, magnetic ones included. The values in HSE06-D3(BJ), rev-vdW-DF2, RPBE and ωB97M-V are such single points on r²SCAN+rVV10's structures, and not those methods' own minima or saddles. RPBE has no dispersion term, so can put a state that dispersion binds, as it does a large adsorbed molecule, far too high.", "search": "Each changed surface was searched with the potential PET-MAD-S 1.6, learned from r²SCAN without spin, with D3(BJ) added, in 432 relaxations from random starts, short hot dynamics, ligands placed anew, hops of anions and hops of protons. Only forms in which every ligand is whole and bonded to the reacting atom, and no other metal atom has moved by over 1.6 Å, were counted. Those counts include a deeper search, from new starts and with more moves of anions, for the surface with 1 hfac on its Sc atom and 1 H on its O atoms. Molecules' shapes and spins were searched with the learned potential OrbMol-v2. DFT relaxed the lowest one or few of each, and its own lowest is given. A lower form may exist."}, "known_errors": ["This sort missed our check against whether acetylacetone etches oxide powders continuously, a little or not at all, which tests only an order. Over 9 cases, the energy of an atom's whole removal from one flat face in r²SCAN+rVV10 put 7 of 20 like pairs (35%) in the measured order, where the mark was 75% and chance gives 50%. So these energies alone don't tell which oxides an acid etches. No other acid was tested. Split afterwards, 4 of 6 pairs of one valence were right, but only 3 of the other 14. The likely reason is that these energies lack the entropy of the gas that is used up, and so favour a metal that takes more ligands.", "A search with twice the effort and another seed led DFT to a form of one of the changed surfaces over 0.1 eV lower in 11 of 46 repeated cases (by up to 1.33 eV). Those repeats were made without any deeper search. On halides, slabs with 1.5 to 2.1 times the atoms changed 12 cases' energies by 0.076 eV on average (2.1% of their mean size), and by at most 0.22. VASP, on the same structures and where it found the same total moments, changed 26 cases' energies by 0.035 eV on average (1.3% of their mean size), and by at most 0.18. A finer k-mesh changed 24 cases' energies by 0.007 eV on average (0.2% of their mean size), and by at most 0.08.", "With two or more ligands on the atom, one search alone can miss a far lower form. ", "Molecules and crystals passed our check of the changes between like cases, against measured or tabulated enthalpies, which include the vibrations that these energies lack. r²SCAN+rVV10's mean errors, with their shares of the enthalpies' mean size, were 0.17 eV (5%) for 19 sublimations of halides, 0.10 eV (9%) for 13 gaseous dimers and adducts, 0.31 eV (33%) for 9 gas reactions that each exchange two to four F for Cl (half of it from InF₃ alone) and 0.33 eV (35%) for 4 reactions that form gaseous acetylacetonates. In the first two groups its values mostly lie above the enthalpies. On r²SCAN+rVV10's structures the four shares were 4, 8, 50 and 52% in HSE06-D3(BJ); 11, 10, 39 and 46% in rev-vdW-DF2; 43, 42, 41 and 53% in RPBE; 4, 5, 35 and 24% in ωB97M-V.", "Energies are electronic ones, extrapolated to no smearing, with no zero-point, thermal or entropy terms and no spin–orbit coupling. They hold for this slab and coverage, and the slab's size wasn't varied for this case.", "These are differences between minima. No barrier was calculated, nor any decomposition of the ligands, and each gas is the one written molecule, though some would condense or form larger ones."], "values": [{"quantity": "energy to take up the last ligand from its acid", "definition": "[the starting surface] + Hhfac → [the surface with 1 hfac on its Sc atom and 1 H on its O atoms]", "eV": {"r²SCAN+rVV10": -2.84, "HSE06-D3(BJ)": -2.74, "rev-vdW-DF2": -2.31, "RPBE": -0.81, "ωB97M-V": -2.94}, "agreement": "The 4 methods with dispersion agree on the sign, and span 0.63 eV, or 22% of r²SCAN+rVV10's value. RPBE, without dispersion, has the same sign as r²SCAN+rVV10."}], "notes": ["In the search for the surface with 1 hfac on its Sc atom and 1 H on its O atoms, the learned potential met a form 0.43 eV below its own lowest, in which a ligand was no longer bonded to the reacting atom, and which DFT didn't calculate. That form was passed over, so the state may be metastable."], "states": {"about": "All of these are r²SCAN+rVV10's, unless a key names another method. An atom's number is its place in the cell, and a bonded neighbour is any atom within about 1.3 times the sum of the covalent radii. A slab's gap and edges are those of the whole thin slab at its k-points, surface states and underside included, so they aren't the material's own. The dipole is the whole cell's, and is positive where its positive end is on top. Numbers differ from state to state. Positions are those of the reacting atom, its ligands and their bonded neighbours, or of the atoms around a vacancy, with the vacuum along +z.", "each": [{"state": "the starting surface", "formula": "Sc₄₈O₇₂", "bonded_neighbours_Å": {"Sc23": "O100 2.03, O74 2.04, O104 2.08, O101 2.09, O83 2.23"}, "bonds_that_tie_it_to_the_surface_Å": {"Sc23": [2.03, 2.04, 2.08, 2.09, 2.23]}, "bader_charges_e": {"Sc23": 2.08}, "gap_eV": {"r²SCAN+rVV10": 4.13, "HSE06-D3(BJ)": 5.11}, "band_edges_from_the_vacuum_eV": {"r²SCAN+rVV10": {"highest_filled": -6.4, "lowest_empty": -2.27}, "HSE06-D3(BJ)": {"highest_filled": -7.08, "lowest_empty": -1.97}}, "dipole_e_Å": 0.0, "positions_Å": "Sc23 18.87 11.12 12.78; O74 19.23 11.01 10.78; O83 17.01 12.08 12.01; O100 17.41 9.79 13.26; O101 19.23 13.15 13.15; O104 20.63 10.08 13.15"}, {"state": "the surface with 1 hfac on its Sc atom and 1 H on its O atoms", "formula": "Sc₄₈C₅H₂O₇₄F₆", "other_starts_relaxed_by_dft_lie_higher_by_eV": [0.11, 0.2, 0.2], "bonded_neighbours_Å": {"Sc23": "O101 2.03, O104 2.08, O74 2.08, O83 2.17, O100 2.24, O133 2.29", "H135": "O100 0.96"}, "bonds_that_tie_it_to_the_surface_Å": {"Sc23": [2.03, 2.08, 2.08, 2.17, 2.24]}, "ligands'_bonds_to_metal_atoms_Å": ["hfac: O121–Sc22 2.27, F126–Sc48 2.39, O133–Sc23 2.29"], "rise_from_its_starting_place_Å": 0.07, "bader_charges_e": {"Sc23": 2.11, "O121": -1.24, "O133": -1.25, "sum over the ligands": -0.91}, "gap_eV": {"r²SCAN+rVV10": 2.69, "HSE06-D3(BJ)": 3.74}, "band_edges_from_the_vacuum_eV": {"r²SCAN+rVV10": {"highest_filled": -6.49, "lowest_empty": -3.8}, "HSE06-D3(BJ)": {"highest_filled": -7.17, "lowest_empty": -3.43}}, "dipole_e_Å": -0.07, "positions_Å": "Sc22 15.51 10.76 12.84; Sc23 18.92 11.23 12.86; Sc48 13.55 13.83 12.36; O74 19.25 11.01 10.81; O83 17.06 12.01 12.05; O100 17.40 9.71 13.46; O101 19.27 13.23 13.01; O104 20.62 10.09 13.16; O121 15.48 12.32 14.48; C122 15.93 13.33 15.06; C123 14.87 14.40 15.45; F124 15.29 15.66 15.28; F125 14.51 14.26 16.73; F126 13.73 14.26 14.71; C127 17.22 13.67 15.45; C128 18.33 12.78 15.47; C129 19.60 13.31 16.17; F130 19.63 14.64 16.30; F131 20.71 12.96 15.49; F132 19.69 12.77 17.39; O133 18.38 11.62 15.05; H134 17.37 14.65 15.88; H135 17.61 9.59 14.40"}, {"state": "Hhfac", "formula": "C₅H₂O₂F₆", "bonded_neighbours_Å": {"H1": "O14 1.01"}, "bader_charges_e": {"H1": 0.65, "O14": -1.16}}]}, "run_times": ["r²SCAN+rVV10 relaxation in our DFT code, with the learned potential PET-MAD choosing the steps, 5 runs (120 to 135 atoms): 40 to 262 s each on 16 vCPUs (AMD EPYC, Intel Xeon).", "r²SCAN+rVV10 single point in our DFT code, with a search for lower electronic states, 5 runs (120 to 135 atoms): 96 to 370 s each on 16 vCPUs (AMD EPYC, Intel Xeon).", "search for low forms with the learned potential PET-MAD and D3(BJ), 4 runs (122 to 135 atoms): 1,986 to 4,020 s each on 16 vCPUs (AMD EPYC).", "search for low forms with the learned potential PET-MAD and D3(BJ) (120 atoms): 2,030 s on 32 vCPUs (Intel Xeon).", "rev-vdW-DF2 single point in our DFT code, with a search for lower electronic states, 2 runs (120 to 135 atoms): 44 to 156 s each on 16 vCPUs (AMD EPYC, Intel Xeon).", "RPBE single point in our DFT code, with a search for lower electronic states, 2 runs (120 to 135 atoms): 34 to 123 s each on 16 vCPUs (AMD EPYC, Intel Xeon).", "HSE06-D3(BJ) single point in our DFT code, with a search for lower electronic states (120 atoms): 22 s on one H200.", "ωB97M-V single point in our DFT code, with a search for lower electronic states (120 atoms): 44 s on one H200.", "HSE06-D3(BJ) single point in our DFT code, with a search for lower electronic states (135 atoms): 28 s on one H100.", "ωB97M-V single point in our DFT code, with a search for lower electronic states (135 atoms): 59 s on one H100.", "search for a molecule's low forms with the learned potential OrbMol-v2 (15 atoms): 82 s on 8 vCPUs (AMD EPYC).", "r²SCAN+rVV10 relaxation of a molecule in our DFT code, with the learned potential OrbMol-v2 choosing the steps (15 atoms): 27 s on 16 vCPUs (AMD EPYC).", "r²SCAN+rVV10 single point of a molecule in our DFT code, with a search for lower electronic states (15 atoms): 29 s on 16 vCPUs (AMD EPYC).", "rev-vdW-DF2 single point of a molecule in our DFT code, with a search for lower electronic states (15 atoms): 20 s on 16 vCPUs (AMD EPYC).", "RPBE single point of a molecule in our DFT code, with a search for lower electronic states (15 atoms): 13 s on 16 vCPUs (AMD EPYC).", "HSE06-D3(BJ) single point of a molecule in our DFT code, with a search for lower electronic states (15 atoms): 19 s on one H200.", "ωB97M-V single point of a molecule in our DFT code, with a search for lower electronic states (15 atoms): 22 s on one H200."]}